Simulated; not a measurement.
{"formula": "BaAgAu10", "space_group": "Pmmm", "property": "electric field gradients and quadrupole couplings", "method": {"name": "r²SCAN", "program": "dft", "known_error": "These runs use's own PAW data, which differ from the ground state's."}, "notes": ["The gradients are for atoms at rest. Vzz is the tensor's principal value of largest size. A coupling is the size of eQVzz/h, for the isotope's tabulated quadrupole moment Q (Stone, IAEA, INDC(NDS)-0833, 2021). A site's number counts its element's sites in the structure's order.", "Spin–orbit coupling is left out, which can move the gradients at and beside Au. In our tests it moved some heavy elements' by next to nothing, and Bi's in Bi₂Se₃ by over half."], "caution": "Some of these results are doubtful; see the notes after them.", "structure": {"cell": {"a": 4.666, "b": 5.565, "c": 9.701}, "sites": [["Ba", "1a", 0, 0, 0], ["Ag", "1g", 0, 0.5, 0.5], ["Au", "1d", 0.5, 0, 0.5], ["Au", "1f", 0.5, 0.5, 0], ["Au", "2q", 0, 0, 0.3481], ["Au", "2r", 0, 0.5, 0.2027], ["Au", "4v", 0.5, 0.2471, 0.2492]], "relaxed_in": "r²SCAN", "starting_structure": "a calculated one from the Alexandria database"}, "values": {"sites": {"Ba": {"Vzz_1e21_V_per_m2": 7.39, "asymmetry": 0.65, "isotope": "137Ba", "quadrupole_coupling_size_MHz": 42.2, "highest_NQR_line_MHz": 22.5}, "Ag": {"Vzz_1e21_V_per_m2": 4.77, "asymmetry": 0.56}, "Au1": {"Vzz_1e21_V_per_m2": 23.0, "asymmetry": 0.67, "Vzz_axis": "along b", "isotope": "197Au", "quadrupole_coupling_size_MHz": 304, "highest_NQR_line_MHz": 163}, "Au2": {"Vzz_1e21_V_per_m2": -30.6, "asymmetry": 0.32, "Vzz_axis": "along c", "isotope": "197Au", "quadrupole_coupling_size_MHz": 405, "highest_NQR_line_MHz": 206}, "Au3": {"Vzz_1e21_V_per_m2": -18.6, "asymmetry": 0.19, "Vzz_axis": "along a", "isotope": "197Au", "quadrupole_coupling_size_MHz": 246, "highest_NQR_line_MHz": 124}, "Au4": {"Vzz_1e21_V_per_m2": -22.2, "asymmetry": 0.39, "Vzz_axis": "along a", "isotope": "197Au", "quadrupole_coupling_size_MHz": 294, "highest_NQR_line_MHz": 151}, "Au5": {"Vzz_1e21_V_per_m2": 24.8, "asymmetry": 0.87, "Vzz_axis": "at 62° to its shortest bond (to Au)", "isotope": "197Au", "quadrupole_coupling_size_MHz": 328, "highest_NQR_line_MHz": 184}}}, "ground_state": {"method": "r²SCAN", "program": "dft", "energy_above_hull_meV_per_atom": 36, "magnetic_order": "none"}, "notes_on_the_results": {"notes": ["By Löwdin's projections in the DFT code, Au1's d orbitals hold 9.76 electrons, and dxy + dx²−y² − (dxz + dyz)/2 − dz² is −0.07, with z along the axis of Vzz; Au2's d orbitals hold 9.75 electrons, and dxy + dx²−y² − (dxz + dyz)/2 − dz² is +0.04, with z along the axis of Vzz; Au5's d orbitals hold 9.73 electrons, and dxy + dx²−y² − (dxz + dyz)/2 − dz² is −0.04, with z along the axis of Vzz. These counts move charge from anions to cations, so they compare only between sites with like neighbours, and to about 0.03 electron. A positive imbalance makes Vzz more positive, but uneven p orbitals, which aren't counted, often outweigh it.", "The gradient at Au1, Au2, Au3, Au4 and Au5 is less sure than the known error says. Those of linear gold(I) were 11 to 38% too small, and those of square-planar gold(III) up to 1.9 mm/s off, most of all where the measured one is near zero.", "At Ba and Ag, a coarser mesh of k-points may change the gradient by up to a quarter, or by 0.04 × 10²¹ V/m² where it is small.", "Where the asymmetry is near 1, Vzz's sign and axis say little."]}, "run_times": {"this_property": ["r²SCAN single point with electric field gradients (12 atoms, 770 k-points): 2.1 min on 4 vCPUs (Intel Xeon).", "r²SCAN single point with electric field gradients on a coarser k-mesh as a check (12 atoms, 378 k-points): 55 s on 4 vCPUs (Intel Xeon).", "r²SCAN single point (12 atoms, 378 k-points): 27 s on 16 vCPUs (Intel Xeon).", "Together these used 19 vCPU-minutes."]}}